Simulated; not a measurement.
{"formula": "Ca4PtO6", "space_group": "R-3c", "property": "surface energy and band edges", "of": {"face": "(1 0 -1 1)", "terminations": ["Ca, with O at 0.28 Å beneath it as cut", "O, with 2 Ca at 0.31 Å beneath it as cut"]}, "method": {"name": "r²SCAN on a slab, with HSE06 for the band edges that are marked so", "program": "dft", "known_error": "In our tests on ten faces, ionisation energies were on average 0.4 eV off in HSE06 and 0.8 in r²SCAN, and up to 1.1 and 1.7 too low (MgO), and seven faces' affinities 0.3 and 0.4 eV off on average, and up to 0.9 and 1.2; the surface energy is untested."}, "notes": ["The band edges are the crystal's own, and leave out the face's states in the gap, which either side may hold.", "The cut breaks 28.0 Ca–O (2.32 to 2.73 Å) and 2.3 Pt–O (2.03 Å) bonds per nm², for the two new faces together.", "The slab's two sides differ, so its energy and stress are their means, and any pair of numbers is in the order of the terminations.", "The slab is bare and stoichiometric. A learned potential (PET-OMat) chose its cut and starting positions, from which r²SCAN relaxed it, with its middle held. A reconstruction may have been missed.", "The values leave out spin–orbit coupling.", "The remaining notes are on the crystal's structure and ground state.", "In our tests on compounds of Rh, Ir, Pd, Pt or Au with oxygen or a halogen, the gap in r²SCAN was typically 30 to 50% narrower than HSE06's, which may itself be too wide."], "structure": {"cell": {"a": 9.317, "c": 11.209}, "sites": [["Ca", "6a", 0, 0, 0.25], ["Ca", "18e", 0.3635, 0, 0.25], ["Pt", "6b", 0, 0, 0], ["O", "36f", 0.0334, 0.1923, 0.3951]], "relaxed_in": "r²SCAN", "starting_structure": "a measured one from the Crystallography Open Database", "slab": {"atoms": 66, "thickness_A": 19.6, "surface_cell": {"a": 6.55, "b": 6.55, "gamma": 90.7}}}, "values": {"mean_surface_energy_J_per_m2": 1.32, "ionisation_energy_eV": [4.31, 3.65], "electron_affinity_eV": [1.45, 0.79], "ionisation_energy_hse06_eV": [5.04, 4.42], "electron_affinity_hse06_eV": [0.84, 0.22], "filled_surface_states_above_valence_top_eV": 0.32, "empty_surface_states_below_conduction_bottom_eV": 1.48, "mean_tensile_surface_stress_averaged_over_directions_N_per_m": 0.7, "outer_atoms_move_out_from_slab_middle_A": [{"Ca": -0.33}, {"O": -0.07}]}, "ground_state": {"method": "r²SCAN", "program": "dft", "energy_above_hull_meV_per_atom": 5, "magnetic_order": "none"}, "run_times": {"this_property": ["The learned potential PET-OMat, first guess at the structure, which DFT may not use (22 atoms): 9 s on 4 vCPUs (AMD EPYC).", "The learned potential PET-OMat, screening and relaxations of candidate slabs, 3 runs (at most 128 atoms): from 84 s (1 face) to 5.7 min (12 faces) on 16 vCPUs (AMD EPYC), summing to 9.3 min.", "r²SCAN relaxation in a fixed cell, 9 runs (cell with vacuum): from 26 s (66 atoms, 6 k-points, 5 steps) to 4.0 min (110 atoms, 24 k-points, 5 steps) on 16 vCPUs (AMD EPYC), summing to 10 min.", "r²SCAN single point, 13 runs: from 15 s (66 atoms, 4 k-points, cell with vacuum) to 5.5 min (110 atoms, 54 k-points, cell with vacuum) on 16 vCPUs, summing to 17 min.", "r²SCAN single point, 4 runs: from 13 s (22 atoms, 4×4×4 k-mesh) to 35 s (44 atoms, 4 k-points, cell with vacuum) on 4 vCPUs (AMD EPYC), summing to 92 s.", "r²SCAN single point with band energies, 4 runs (cell with vacuum): from 89 s (66 atoms, 16 k-points, bands at 20 k-points) to 8.2 min (110 atoms, 54 k-points, bands at 14 k-points) on 16 vCPUs (AMD EPYC), summing to 14 min.", "r²SCAN single point with band energies (22 atoms, 32 k-points, bands at 1 k-point): 11 s on 4 vCPUs (AMD EPYC).", "HSE06 single point, 5 runs: from 16 s (22 atoms, 32 k-points) to 6.5 min (66 atoms, 12 k-points, cell with vacuum) on 16 vCPUs (AMD EPYC), summing to 10 min.", "Together these used 16 vCPU-hours.", "These runs were for 4 cuts of its faces together."]}}